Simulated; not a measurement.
{"film": "amorphous In–Ga–Zn oxide (In:Ga:Zn = 10:1:1)", "defect": "an oxygen vacancy", "method": "Plane-wave PAW DFT in VASP 6.6.1, with the potentials In_d, Ga_d_GW, Zn, O and H, at 450 eV, in a periodic amorphous cell of about 72 metal atoms, made self-consistent at the one k-point (¼, ¼, ¼). Each run begins with a rough one in PBEsol, which in a charged cell gives a BRMIX warning, as it starts from neutral atoms. Every run is a single point at a structure that r²SCAN relaxed in our DFT code, in a cell that a learned potential had quenched. A defect's structure is a minimum from a search about one site. It needn't be the lowest there, nor its charge the stable one. The cell has one defect for about 100 O, and a uniform background cancels any charge. Its O are matched to the perfect film's by the least movement, which also names any vacant site, and a distance from the defect is from the nearest of that site and its H. The O K edge is the absorption of X-rays by one O's 1s electron, in the dipole approximation, as the mean of three polarisations. The cell is made self-consistent, without spin, with a whole 1s electron or half of one taken from that O and from the cell, in the meta-GGA r²SCAN or LAK. With that density held, the empty levels are found at four special k-points. A line's energy is its level, plus the cost in total energy of the whole hole in the same functional, plus one constant for each method, which puts crystalline ZnO's highest peak at 537.6 eV, the median of seven published spectra, which span 1.1 eV. Lines are Gaussians, 1 eV wide at half height, and there are no vibrations or excitations of a second electron. Everything is for 528 to 548 eV. The edge is where the cross-section first reaches 0.25 Mb, the mean energy is weighted by it, and a peak is a maximum that stands out by 3% of the highest. An initial-state shift is the depth of r²SCAN's 1s level with no hole, less the mean in the perfect cell. For that, the levels of the half of the atoms that lie furthest from the defect are aligned with the perfect cell's. The O is the hydroxyl's, or at a vacancy the one within 4 Å whose level the vacancy changes most, up or down. It's compared with the O at the same site of the perfect film. A film's spectrum would be the mean over all its O. The initial-state shifts aren't corrected for the charged defect's periodic images or background. In, Ga and Zn count as bonded to O within 2.65, 2.35 and 2.5 Å, and to H within 2.45, 2.2 and 2.25, and H to O within 1.3.", "film's_making": "The film is modelled by 7 cubic, periodic and stoichiometric cells of 177 atoms, with no surface and no hydrogen of their own. A learned potential cooled each from a melt, at 30 K/ps from 1,900 to 700 K, at no pressure. Most compositions were cooled more slowly, but those like this one then tend to crystallise. 1 more of this film's cells was dropped for beginning to crystallise. r²SCAN relaxed the cells to zero pressure, though a cube keeps a shear stress of about 1 GPa, and aged them: it put a vacancy (neutral, and +2) or a proton at each O, or a hydride beside each metal atom, relaxed, undid that and relaxed again, and kept any form that was over 0.04 eV lower with no O–O or metal–metal bond. A wider search can still find lower ones. A sputtered or ALD film isn't made so, and its structure may differ.", "known_errors": "At three sites in r²SCAN with a whole hole, a 3×3×3 mesh in place of the four k-points changed the cross-section by 1% on average, and moved the edge and peaks by at most 0.1 eV, though a faint peak can come or go. No larger cell was tried, and no second code has repeated a spectrum.", "lab_check": "Six measured peaks of crystalline β-Ga₂O₃, In₂O₃ and Mg(OH)₂ were compared with our nearest ones. On the scale that we had fixed beforehand, from the highest peaks of ZnO and MgO, r²SCAN's with a whole hole were 1.0 eV off on average, or 30% of the peaks' spacing, which misses our bar of 15%. That matched different peaks of MgO, so after seeing the spectra we set the scale here on ZnO alone. On it the miss is 0.5 eV (15%) with a whole hole in either functional, which is no fresh test. Half a hole does as well on the oxides, but gives no separate first peak in the hydroxide. The heights weren't checked, and we found no measured spectrum of a film like these or of a defect.", "series": "O K edges: oxygen vacancies in amorphous In–Ga–Zn oxide (In:Ga:Zn = 10:1:1)", "cell": {"name": "cell 7, site 121", "atoms_with_no_defect": "In60 Ga6 Zn6 O105", "side_Å": 13.43, "film's_density_g/cm³": 6.57}, "charge": "+2", "metals_about_the_vacant_site_in_the_perfect_film": "In4", "atoms_within_4_Å_of_the_defect_or_described_below,_by_their_numbers_in_this_cell,_xyz_in_Å": "the vacant site: 0.00 0.00 0.00; In 49: 2.12 -0.13 -0.29; O 83: 0.94 -0.16 -2.04; In 48: -0.69 -1.45 -1.78; In 41: -0.92 -1.21 1.85; O 124: -0.10 0.63 2.54; In 24: -1.98 1.72 -0.45; O 130: -1.48 -2.29 -0.05; O 82: -2.06 0.17 -1.80; O 102: 0.80 -2.26 1.36; O 113: -0.29 2.44 -1.43; O 84: -2.49 0.14 1.40; O 103: 2.53 -0.22 1.94; O 157: 2.79 1.80 -0.60; In 54: 0.26 1.51 -3.25; O 78: -1.96 2.82 1.31; O 146: 3.21 -1.81 -0.55; O 125: 0.80 -3.28 -1.58; Ga 61: 2.17 -1.96 2.57; In 5: -1.93 1.57 3.02; In 15: 1.52 3.45 -1.17; In 34: 1.62 1.39 3.33", "O": "atom 124", "is": "the most changed O within 4 Å", "neighbours_(and_how_many_O_each_metal_has)": "In at 2.04 Å (5 O), In at 2.11 Å (5 O), In at 2.14 Å (5 O)", "from_the_defect_Å": 2.62, "in_the_perfect_film": "In at 2.02 Å (5 O), In at 2.08 Å (5 O), In at 2.12 Å (6 O)", "moved_from_there_Å": 0.36, "initial-state_shift_in_r²SCAN_eV": -0.16, "of_which_the_change_from_the_perfect_film_eV": 0.51, "absorption_in_the_perfect_film": {"cross-section_in_Mb_at_every_0.5_eV_from_528_eV": {"r²SCAN, whole hole": "0.00 0.00 0.00 0.01 0.03 0.07 0.17 0.32 0.50 0.65 0.74 0.78 0.76 0.56 0.42 0.60 0.86 0.93 0.83 0.74 0.68 0.70 0.70 0.64 0.59 0.55 0.48 0.39 0.35 0.36 0.35 0.33 0.30 0.26 0.25 0.28 0.30 0.31 0.31 0.31 0.31", "r²SCAN, half a hole": "0.00 0.00 0.01 0.03 0.06 0.11 0.19 0.33 0.51 0.62 0.71 0.87 0.82 0.53 0.49 0.68 0.88 1.01 0.99 0.89 0.88 0.91 0.86 0.82 0.80 0.74 0.61 0.50 0.47 0.45 0.43 0.41 0.35 0.30 0.32 0.34 0.35 0.34 0.34 0.33 0.33", "LAK, whole hole": "0.00 0.00 0.00 0.01 0.03 0.08 0.18 0.32 0.49 0.63 0.72 0.77 0.74 0.54 0.44 0.62 0.83 0.89 0.81 0.72 0.67 0.68 0.68 0.61 0.58 0.55 0.49 0.39 0.34 0.35 0.33 0.31 0.29 0.26 0.26 0.28 0.30 0.30 0.31 0.31 0.31"}, "peaks_in_eV_(and_Mb)": {"r²SCAN, whole hole": "533.7 (0.79), 536.4 (0.93), 538.8 (0.71)", "r²SCAN, half a hole": "533.7 (0.90), 536.6 (1.02), 538.4 (0.91)", "LAK, whole hole": "533.6 (0.78), 536.4 (0.89)"}, "edge_eV": {"r²SCAN, whole hole": 531.29, "r²SCAN, half a hole": 531.23, "LAK, whole hole": 531.25}, "mean_energy_eV": {"r²SCAN, whole hole": 538.22, "r²SCAN, half a hole": 538.41, "LAK, whole hole": 538.2}}, "absorption_with_the_defect": {"cross-section_in_Mb_at_every_0.5_eV_from_528_eV": {"r²SCAN, whole hole": "0.00 0.00 0.00 0.01 0.03 0.09 0.22 0.41 0.60 0.73 0.77 0.79 0.80 0.71 0.58 0.62 0.79 0.82 0.69 0.57 0.50 0.48 0.53 0.54 0.50 0.44 0.40 0.38 0.41 0.46 0.50 0.49 0.45 0.39 0.35 0.32 0.32 0.32 0.33 0.32 0.32", "r²SCAN, half a hole": "0.00 0.00 0.01 0.03 0.08 0.16 0.26 0.39 0.58 0.72 0.77 0.87 0.90 0.76 0.70 0.81 0.91 0.94 0.88 0.74 0.63 0.66 0.69 0.63 0.56 0.51 0.48 0.48 0.51 0.55 0.58 0.57 0.53 0.47 0.41 0.38 0.38 0.37 0.36 0.35 0.36", "LAK, whole hole": "0.00 0.00 0.00 0.01 0.03 0.10 0.25 0.43 0.59 0.70 0.74 0.79 0.82 0.72 0.58 0.61 0.75 0.78 0.66 0.54 0.47 0.47 0.52 0.53 0.49 0.43 0.39 0.39 0.41 0.45 0.48 0.47 0.43 0.38 0.35 0.32 0.30 0.31 0.32 0.31 0.31"}, "peaks_in_eV_(and_Mb)": {"r²SCAN, whole hole": "533.9 (0.80), 536.3 (0.84), 539.3 (0.54), 543.2 (0.50)", "r²SCAN, half a hole": "533.8 (0.91), 536.4 (0.94), 538.9 (0.69), 543.1 (0.58)", "LAK, whole hole": "533.9 (0.82), 536.3 (0.79), 539.3 (0.53), 543.1 (0.49)"}, "edge_eV": {"r²SCAN, whole hole": 531.08, "r²SCAN, half a hole": 530.94, "LAK, whole hole": 531.01}, "mean_energy_eV": {"r²SCAN, whole hole": 538.3, "r²SCAN, half a hole": 538.39, "LAK, whole hole": 538.25}}, "change_from_the_perfect_film_eV": {"edge": {"r²SCAN, whole hole": -0.22, "r²SCAN, half a hole": -0.3, "LAK, whole hole": -0.24}, "mean energy": {"r²SCAN, whole hole": 0.08, "r²SCAN, half a hole": -0.02, "LAK, whole hole": 0.04}}, "run_times": ["r²SCAN ground state, with core levels and field gradients, in VASP, 2 runs (176 to 177 atoms): 448 to 959 s each on 16 vCPUs (AMD EPYC).", "r²SCAN single point with a core hole, and its absorption at that density, in VASP, 2 runs (176 to 177 atoms): 1,536 to 5,267 s each on 16 vCPUs (AMD EPYC).", "r²SCAN single point with half a core hole, and its absorption at that density, in VASP, 2 runs (176 to 177 atoms): 1,704 to 3,353 s each on 16 vCPUs (AMD EPYC, Intel Xeon).", "LAK single point with a core hole, and its absorption at that density, in VASP, 2 runs (176 to 177 atoms): 2,190 to 3,860 s each on 16 vCPUs (AMD EPYC).", "LAK ground state, with core levels and field gradients, in VASP, 2 runs (176 to 177 atoms): 719 to 728 s each on 16 vCPUs (AMD EPYC)."]}